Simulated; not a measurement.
{"formula": "TlRhBr6", "space_group": "C2/m", "property": "band gap", "method": {"name": "HSE06, without phonons or spin–orbit coupling, but for the values that name the coupling", "program": "dft", "known_error": "In our tests on 13 compounds of Ru, Rh or Os without moments, to which it gave under 2.3 eV, HSE06's gap was always wider than the measured one, by 0.35 eV on average."}, "notes": ["The change that spin–orbit coupling makes to the gap is from HSE06 made self-consistent with it.", "In our tests on five halides of Tl or Pb, HSE06's gap with the coupling was 0.4 to 1.0 eV narrower than the measured one.", "Coordinates of k are in the reciprocal axes of the conventional cell."], "caution": "The crystal's structure or ground state is in some doubt; see the notes after the results.", "structure": {"cell": {"a": 8.039, "b": 10.219, "c": 6.887, "beta": 110.58}, "sites": [["Tl", "2a", 0, 0, 0], ["Rh", "2c", 0, 0, 0.5], ["Br", "4i", 0.2664, 0, 0.3961], ["Br", "8j", 0.1298, 0.1697, 0.7703]], "relaxed_in": "r²SCAN+rVV10", "starting_structure": "a calculated one from the Alexandria database"}, "values": {"band_gap_eV": 2.05, "gap_type": "indirect", "valence_top_at": "zone-boundary point k = (0, 1, 0)", "conduction_bottom_at": "Γ", "least_direct_gap_eV": 2.12, "least_direct_gap_at": "Γ", "band_gap_with_spin_orbit_eV": 2.03, "least_direct_gap_with_spin_orbit_eV": 2.1}, "ground_state": {"method": "r²SCAN+rVV10", "program": "dft", "energy_above_hull_meV_per_atom": 68, "band_gap_eV": 1.19, "band_gap_with_spin_orbit_eV": 1.19, "magnetic_order": "none"}, "notes_on_the_results": {"notes": ["The remaining notes are on the crystal's structure and ground state.", "Started from a learned potential's guess instead, DFT relaxes the crystal into another form, with space group C2/m and 30.61 Å³ per atom, which is 18 meV per atom lower, and which the energy above the hull doesn't count."]}, "run_times": {"this_property": ["HSE06 single point with band energies, 2 runs (8 atoms, bands at 1 k-point): 12 s (18 k-points) and 21 s (4×4×4 k-mesh) on 16 vCPUs (Intel Xeon).", "HSE06+SOC single point with band energies (8 atoms, 18 k-points, bands at 1 k-point): 32 s on 16 vCPUs (Intel Xeon).", "Together these used 17 vCPU-minutes."]}}